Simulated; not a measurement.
{"conductor": "Cu (fcc)", "boundary": "Σ9 (221)[1-10] symmetric tilt boundary", "disorientation_deg": 38.9, "guest": "W", "series": ["The resistance that guests add to the Σ9 (221)[1-10] symmetric tilt boundary of Cu (fcc)", "The resistance that W adds to conductors' grain boundaries"], "method": "Landauer transmission at zero bias between two semi-infinite perfect crystals, from plane-wave PAW DFT in our DFT code, in r²SCAN, PBEsol and LAK (the meta-GGA of Lebeda, Aschebrock and Kümmel), all on one structure. The junction's potential comes from a slab of 80 atoms, with about 15 Å or more of each crystal, k-points that span 38 Å or more, a Gaussian smearing of 0.1 eV and no search for lower electronic states. Each crystal's potential comes from a bulk run of its own. The plane waves fade out smoothly around 450 eV in r²SCAN, 360 eV in PBEsol and 570 eV in LAK. The conductance per area, G, is averaged over the electrons' energies at 300 K, with the atoms at rest, and is summed over 1,194 inequivalent k-points in r²SCAN, which the program refined. With G₁ and G₂ the perfect crystals' ballistic conductances, the specific resistance is 1/G − (1/G₁ + 1/G₂)/2, a formula that takes the arriving electrons' directions to be randomised. 1 fΩ m² is 10⁻¹⁵ Ω m². Those sizes and methods are of the cell with 5.21 guests per nm². The clean boundary has the same cutoffs, in its own repeat.", "structure_found_by": "The clean boundary is flat, ordered and at 0 K. 1,177 trials on interatomic potentials, ranked by the learned potential PET-MAD, proposed its forms. r²SCAN relaxed the best in a periodic bicrystal, whose boundaries are about 12 Å apart, and this is the lowest that ended soundly, or the simplest that ties with it. It was then set between two perfect crystals at r²SCAN's lattice, which were held at the offset of that bicrystal's grains, and r²SCAN relaxed the 18 Å between them again, in a slab with about 7 Å or more of each. At 1.3 guests per nm², a learned potential proposed the guest's sites, r²SCAN relaxed 6 of them, and the lowest sound one was taken. Each denser cell starts from that site in a smaller repeat, with no new search, so it needn't be the lowest form at its coverage, and whether it would form wasn't calculated. Every cell was relaxed as a bicrystal with guests at one of its two boundaries, whose grains could part and slide, and then between perfect crystals as the clean one was. The guests are an ordered array, and not a random one. The dilute guest had no moment over 0.1 μB, so no cell has spin.", "tests": "On 15 ordered grain boundaries in 11 conductors, 25 Å of each crystal in the slab changed the resistance by at most 0.5%. Relaxing a region about 10 Å thicker around each of those boundaries changed its resistance by at most 2%. As a second code, SIESTA with TBtrans repeated 200 of our smaller ordered boundaries in PBEsol, on the same structures and by the same formula. Of those, 95 had a guest, and 183 were drawn at random. It gave no result on 2 more. Our DFT code's whole resistance differed from SIESTA's by a median 1.3%, and by at most 20%. In seven null tests, in which the guest was the host's own atom in a shaken supercell, the resistance came within 1.5% of the clean boundary's, and our margin for a real change is twice that. Without the refined run, what the guests add in the main method moved by a median 0.2% of the clean boundary's resistance, and by at most 3%, in 51 cells of 19 cases. A null test at copper's coherent twin was then 3.6% off, so without that run the margin is 7% at a boundary that reflects under a tenth.", "lab_check": "We found no usable measurement of what a known amount of an impurity adds to a boundary's resistance. On elemental metals' clean boundaries this method missed its lab check, as in earlier studies, since real polycrystals resisted up to several times as much.", "the_dilute_site": {"about": "In r²SCAN, PBEsol and RPBE, on r²SCAN's structures, scaled to each method's lattice, at a fixed length and at 0 K. A negative energy favours the boundary over the guest's lowest site in the bulk. In 20 tests, twice the area moved such an energy by about 0.04 eV on average (3 to 6% of the mean size), and by 0.2 eV at most. The lab check above isn't of these energies.", "sort": "in place of Cu", "distance_from_the_boundary's_plane_A": 3.32, "segregation_energy_eV": {"r²SCAN": -0.18, "PBEsol": -0.19, "RPBE": -0.14}}, "by_coverage": [{"guests_per_nm2": 1.3, "guests'_spacing_along_their_rows_and_between_those_A": [9.1, 8.4], "doubts": ["Some of these results are doubtful; see the notes after them."], "results": {"r²SCAN": {"specific_resistance_fOhm_m2": 0.618, "conductance_per_fOhm_m2": 0.6686, "perfect_crystal's_ballistic_conductance_per_fOhm_m2": 1.14, "percent_of_channels_reflected": 41.3, "program's_estimate_of_the_k_sum's_error_in_the_conductance_percent": 0.7}, "PBEsol": {"specific_resistance_fOhm_m2": 0.615, "conductance_per_fOhm_m2": 0.6703, "perfect_crystal's_ballistic_conductance_per_fOhm_m2": 1.14, "percent_of_channels_reflected": 41.2, "program's_estimate_of_the_k_sum's_error_in_the_conductance_percent": 0.7}, "LAK": {"specific_resistance_fOhm_m2": 0.622, "conductance_per_fOhm_m2": 0.666, "perfect_crystal's_ballistic_conductance_per_fOhm_m2": 1.14, "percent_of_channels_reflected": 41.4, "program's_estimate_of_the_k_sum's_error_in_the_conductance_percent": 0.6}}, "clean_boundary's_specific_resistance_fOhm_m2": {"r²SCAN": 0.25, "PBEsol": 0.247, "LAK": 0.255}, "added_resistance_fOhm_m2": {"r²SCAN": 0.368, "PBEsol": 0.368, "LAK": 0.368}, "added_as_percent_of_the_clean": {"r²SCAN": 148, "PBEsol": 149, "LAK": 144}, "agreement": "All 3 methods with a value have it raise the resistance, by 144% to 149%.", "in_r²SCAN": {"guest's_neighbours_within_1.25_times_its_shortest_bonds_A": {"Cu": [2.56, 2.56, 2.56, 2.56, 2.57, 2.57, 2.57, 2.59, 2.59, 2.61, 2.61, 2.61]}, "widening_over_the_clean_boundary_A": 0.05, "grains'_slide_from_the_start_A": 0.04, "largest_change_in_a_distance_under_3.5_A_from_the_start_A": 0.03, "guest's_Bader_charge_e": 0.59}, "notes_on_the_results": {"doubts": ["In r²SCAN and PBEsol and LAK this cell or the clean one lacks the second, refined self-consistent run, so their difference is less sure."]}}, {"guests_per_nm2": 2.61, "guests'_spacing_along_their_rows_and_between_those_A": [5.1, 7.6], "doubts": ["Some of these results are doubtful; see the notes after them."], "results": {"r²SCAN": {"specific_resistance_fOhm_m2": 1.29, "conductance_per_fOhm_m2": 0.462, "perfect_crystal's_ballistic_conductance_per_fOhm_m2": 1.14, "percent_of_channels_reflected": 59.5, "program's_estimate_of_the_k_sum's_error_in_the_conductance_percent": 0.7}, "PBEsol": {"specific_resistance_fOhm_m2": 1.28, "conductance_per_fOhm_m2": 0.4635, "perfect_crystal's_ballistic_conductance_per_fOhm_m2": 1.14, "percent_of_channels_reflected": 59.3, "program's_estimate_of_the_k_sum's_error_in_the_conductance_percent": 0.7}, "LAK": {"specific_resistance_fOhm_m2": 1.31, "conductance_per_fOhm_m2": 0.4569, "perfect_crystal's_ballistic_conductance_per_fOhm_m2": 1.14, "percent_of_channels_reflected": 59.9, "program's_estimate_of_the_k_sum's_error_in_the_conductance_percent": 0.8}}, "clean_boundary's_specific_resistance_fOhm_m2": {"r²SCAN": 0.25, "PBEsol": 0.247, "LAK": 0.255}, "added_resistance_fOhm_m2": {"r²SCAN": 1.04, "PBEsol": 1.03, "LAK": 1.06}, "added_as_percent_of_the_clean": {"r²SCAN": 415, "PBEsol": 419, "LAK": 415}, "agreement": "All 3 methods with a value have it raise the resistance, by 415% to 419%.", "in_r²SCAN": {"guest's_neighbours_within_1.25_times_its_shortest_bonds_A": {"Cu": [2.53, 2.53, 2.56, 2.56, 2.56, 2.59, 2.59, 2.6, 2.6, 2.62, 2.62, 2.62]}, "widening_over_the_clean_boundary_A": 0.09, "grains'_slide_from_the_start_A": 0.1, "largest_change_in_a_distance_under_3.5_A_from_the_start_A": 0.15, "guest's_Bader_charge_e": 0.57}, "notes_on_the_results": {"doubts": ["In r²SCAN and PBEsol and LAK this cell or the clean one lacks the second, refined self-consistent run, so their difference is less sure."]}}, {"guests_per_nm2": 5.21, "guests'_spacing_along_their_rows_and_between_those_A": [2.5, 7.6], "doubts": ["Some of these results are doubtful; see the notes after them."], "results": {"r²SCAN": {"specific_resistance_fOhm_m2": 1.12, "conductance_per_fOhm_m2": 0.5016, "perfect_crystal's_ballistic_conductance_per_fOhm_m2": 1.14, "percent_of_channels_reflected": 56.0, "program's_estimate_of_the_k_sum's_error_in_the_conductance_percent": 0.6}, "PBEsol": {"specific_resistance_fOhm_m2": 1.13, "conductance_per_fOhm_m2": 0.4995, "perfect_crystal's_ballistic_conductance_per_fOhm_m2": 1.14, "percent_of_channels_reflected": 56.2, "program's_estimate_of_the_k_sum's_error_in_the_conductance_percent": 0.6}, "LAK": {"specific_resistance_fOhm_m2": 1.11, "conductance_per_fOhm_m2": 0.5029, "perfect_crystal's_ballistic_conductance_per_fOhm_m2": 1.14, "percent_of_channels_reflected": 55.8, "program's_estimate_of_the_k_sum's_error_in_the_conductance_percent": 0.6}}, "clean_boundary's_specific_resistance_fOhm_m2": {"r²SCAN": 0.25, "PBEsol": 0.247, "LAK": 0.255}, "added_resistance_fOhm_m2": {"r²SCAN": 0.867, "PBEsol": 0.879, "LAK": 0.856}, "added_as_percent_of_the_clean": {"r²SCAN": 347, "PBEsol": 357, "LAK": 336}, "agreement": "All 3 methods with a value have it raise the resistance, by 336% to 357%.", "in_r²SCAN": {"guest's_neighbours_within_1.25_times_its_shortest_bonds_A": {"W": [2.53, 2.53], "Cu": [2.62, 2.62, 2.63, 2.66, 2.66, 2.67, 2.67, 2.67, 2.67, 2.73]}, "widening_over_the_clean_boundary_A": 0.23, "grains'_slide_from_the_start_A": 0.27, "largest_change_in_a_distance_under_3.5_A_from_the_start_A": 0.31, "guest's_Bader_charge_e": 0.42}, "notes_on_the_results": {"doubts": ["In r²SCAN and PBEsol and LAK this cell or the clean one lacks the second, refined self-consistent run, so their difference is less sure."]}}], "the_boundary": {"about": "In r²SCAN, for the clean boundary in the periodic bicrystal. A bond joins atoms within 3.05 Å. An atom is disturbed if its neighbours lie, as a root mean square, over a tenth of the shortest bond from their places in either grain.", "lattice_constants_A": [3.576, 3.576, 3.576], "energy_J_m2": 0.876, "excess_volume_A3_per_A2": 0.25, "repeat's_area_A2": 19.2, "the_boundary's_plane_is": "a glide plane", "disturbed_atoms_per_nm2": 41.7, "net_bonds_missing_per_nm2": 31.3, "shortest_distances_A": {"bicrystal": {"Cu–Cu": 2.36}, "bulk": {"Cu–Cu": 2.53}}}, "structure_at_5.21_guests_per_nm2": {"guest's_place_among_the_atoms_between_counted_from_0": 9, "repeat_in_the_plane_A": [[2.5284, 0.0, 0.0], [0.0, 7.5851, 0.0]], "lower_crystal": {"fills_the_heights_below_A": 3.099, "vectors_A": [[-2.5284, 0.0, 0.0], [0.0, -7.5851, 0.0], [1.2642, 2.107, 0.5959]], "atoms_A": [["Cu", 0.006, 6.734, 6.377]]}, "atoms_between_A": [["Cu", 1.271, 3.787, 3.393], ["Cu", 0.007, 5.898, 3.995], ["Cu", 1.271, 0.422, 4.596], ["Cu", 0.007, 2.518, 5.185], ["Cu", 1.271, 4.62, 5.764], ["Cu", 0.007, 6.748, 6.383], ["Cu", 1.271, 1.263, 7.009], ["Cu", 0.007, 3.359, 7.564], ["Cu", 1.271, 5.442, 8.118], ["W", 0.007, 7.569, 8.987], ["Cu", 1.272, 2.284, 9.444], ["Cu", 0.008, 4.442, 9.96], ["Cu", 1.272, 6.352, 11.003], ["Cu", 0.009, 1.138, 11.353], ["Cu", 1.273, 3.258, 11.727], ["Cu", 0.008, 7.039, 13.002], ["Cu", 1.272, 4.951, 13.4], ["Cu", 0.008, 2.754, 13.849], ["Cu", 1.272, 0.748, 14.643], ["Cu", 0.008, 6.173, 15.254], ["Cu", 1.272, 4.031, 15.727], ["Cu", 0.008, 1.976, 16.385], ["Cu", 1.272, 7.448, 17.01], ["Cu", 0.007, 5.309, 17.567], ["Cu", 1.271, 3.224, 18.165], ["Cu", 0.007, 1.125, 18.778], ["Cu", 1.27, 6.589, 19.363], ["Cu", 0.006, 4.487, 19.958], ["Cu", 1.269, 2.386, 20.559], ["Cu", 0.005, 0.276, 21.151]], "upper_crystal": {"fills_the_heights_above_A": 21.449, "vectors_A": [[2.5284, 0.0, 0.0], [0.0, 7.5851, 0.0], [-1.2642, -2.107, 0.5959]], "atoms_A": [["Cu", 1.268, 3.227, 18.171]]}}, "run_times": ["r²SCAN relaxation between two leads, in our DFT code (54 atoms): 12 s on one H200.", "r²SCAN relaxation of a bicrystal and its third vector, in our DFT code, 2 runs (80 to 160 atoms): 97 to 230 s each on 32 vCPUs (AMD EPYC, Intel Xeon).", "r²SCAN relaxation of a bicrystal and its third vector, in our DFT code, 2 runs (80 to 160 atoms): 10 s each on one H200.", "r²SCAN relaxation between two leads, in our DFT code (216 atoms): 25 s on one H100.", "r²SCAN transmission in our DFT code, 3 runs (80 to 320 atoms): 68 to 249 s each on one H100.", "PBEsol transmission in our DFT code, 3 runs (80 to 320 atoms): 62 to 199 s each on one H100.", "LAK transmission in our DFT code, 3 runs (80 to 320 atoms): 75 to 370 s each on one H100.", "r²SCAN transmission in our DFT code (80 atoms): 237 s on 32 vCPUs (AMD EPYC).", "PBEsol transmission in our DFT code (80 atoms): 201 s on 32 vCPUs (AMD EPYC).", "LAK transmission in our DFT code (80 atoms): 809 s on 32 vCPUs (Intel Xeon).", "r²SCAN relaxation between two leads, in our DFT code, 2 runs (54 to 108 atoms): 117 to 313 s each on 32 vCPUs (Intel Xeon).", "r²SCAN relaxation of a bicrystal and its third vector, in our DFT code, 2 runs (40 atoms): 14 to 54 s each on 16 vCPUs (AMD EPYC)."]}